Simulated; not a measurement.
{"material": "amorphous Si₀.₈Be₀.₂O₁.₈ on GaAs", "family": "amorphous insulators on silicon, germanium and other cubic channels", "design": {"channel": "GaAs", "host": "Si", "guest": "Be", "share": 0.2, "nitrogen": 0}, "what": "one cell of amorphous Si₀.₈Be₀.₂O₁.₈", "formula": "Be9O81Si36", "method": "Quenched from the melt with the learned potential PET-MAD, which also gave the vibrations, and relaxed with its cell in r²SCAN (our DFT code). The gap with vibrations is from one snapshot, so its difference from the gap at rest is noisy. A gap is at Γ. It passes over one filled level for every 20 anions, and up to as many empty ones that are spread over fewer than ten atoms. The optical permittivity is from r²SCAN in VASP.", "check_against_measurements": {"summary": "This method failed its check, against internal photoemission from one group on 12 channels and photoemission from seven groups on silicon. Between channels, a change in the insulator's conduction edge over the channel's valence edge was 0.68 eV off (root mean square), where 0.5 was allowed and predicting no change gives 0.70. A change of insulator was 0.69 eV off for electrons, against 0.64, and 0.87 for holes, against 0.92. Without silica, both were about twice as far off as predicting no change. Against internal photoemission, the conduction edges of insulators other than silica lay 0.5 eV too low on silicon, on average, and 0.5 eV too high on germanium. Barriers for holes were 0.7 eV too high on average, and Al₂O₃'s and HfO₂'s on silicon 0.9 to 2.3 eV too high. Nine of the alloy channels weren't compared, SiGe among them. The channel's gap, which the barrier for electrons subtracts, is unchecked, as are the density, the permittivity and the bonds.", "properties": {}}, "caveats": ["By our own rule, a cell is partly crystallised if its cations' strongest Bragg peak is over half a perfect crystal's. Glassy ones have 0.15 to 0.4 of it, and some lie between.", "The hybrid's gaps of these glasses can miss those of real films by about 2 eV either way. Silica's is 9.9 eV against a measured 8.9 (Afanas'ev and Stesmans, 2000)."], "quench_ps": 13.8, "partly_crystallised": false, "density_g_cm3": 2.23, "optical_permittivity_zz": 2.195, "gap_ev": {"r2scan": 5.61, "hse06": 6.703, "dielectric_dependent_pbe0": 9.637, "dielectric_dependent_pbe0_with_vibrations": 9.325}, "cations": {"Be": {"anions_around": 3.333, "median_bond_angstrom": 1.605}, "Si": {"anions_around": 4.0, "median_bond_angstrom": 1.625}}, "largest_force_left_ev_angstrom": 0.053, "structure_from_learned_potential": {"lattice_angstrom": [[12.145, 0.0, 0.0], [0.0, 12.145, 0.0], [0.0, 0.0, 12.145]], "sites_fractional": [["Si", 0.7686, 0.9383, 0.4001], ["O", 0.5786, 0.4163, 0.0335], ["O", 0.4704, 0.2296, 0.6333], ["O", 0.9823, 0.4027, 0.028], ["O", 0.9279, 0.2355, 0.7392], ["Si", 0.2366, 0.9253, 0.2498], ["O", 0.9512, 0.2093, 0.1326], ["Si", 0.1107, 0.6255, 0.3979], ["O", 0.923, 0.3887, 0.2398], ["Si", 0.1301, 0.8839, 0.5976], ["Si", 0.6095, 0.8382, 0.2597], ["O", 0.6387, 0.0902, 0.1814], ["O", 0.722, 0.0628, 0.3832], ["Si", 0.8641, 0.4914, 0.299], ["O", 0.8794, 0.1588, 0.9434], ["Be", 0.9471, 0.0075, 0.6679], ["Si", 0.9259, 0.1022, 0.0581], ["O", 0.2906, 0.343, 0.5944], ["Si", 0.4185, 0.3285, 0.5606], ["Be", 0.4492, 0.9832, 0.3538], ["Si", 0.596, 0.503, 0.5639], ["Si", 0.2529, 0.3148, 0.7192], ["O", 0.0411, 0.6775, 0.0833], ["O", 0.903, 0.9123, 0.4], ["Si", 0.0457, 0.723, 0.9543], ["O", 0.6179, 0.7057, 0.2799], ["O", 0.2892, 0.8023, 0.2482], ["Si", 0.417, 0.381, 0.3296], ["Si", 0.9149, 0.5686, 0.7884], ["O", 0.9491, 0.0184, 0.8005], ["Be", 0.8345, 0.9103, 0.1763], ["O", 0.3054, 0.4508, 0.3511], ["O", 0.4376, 0.6507, 0.3119], ["O", 0.8877, 0.6007, 0.2249], ["O", 0.6795, 0.8857, 0.7014], ["O", 0.965, 0.3959, 0.5902], ["O", 0.4096, 0.3311, 0.2073], ["Si", 0.5163, 0.5307, 0.997], ["Si", 0.9569, 0.1484, 0.8361], ["O", 0.1139, 0.9256, 0.312], ["O", 0.0684, 0.5873, 0.5159], ["O", 0.1012, 0.5204, 0.3149], ["O", 0.5236, 0.8849, 0.3479], ["Si", 0.6286, 0.1302, 0.3092], ["Si", 0.6074, 0.8984, 0.5873], ["O", 0.2896, 0.1673, 0.1785], ["O", 0.1707, 0.4729, 0.9374], ["O", 0.4768, 0.4455, 0.5827], ["O", 0.9721, 0.8287, 0.9338], ["O", 0.1465, 0.9528, 0.8605], ["O", 0.3881, 0.5133, 0.9664], ["O", 0.6153, 0.0345, 0.5928], ["Si", 0.1499, 0.0709, 0.9323], ["Si", 0.6086, 0.1213, 0.8902], ["O", 0.7819, 0.3462, 0.0756], ["O", 0.7105, 0.4, 0.8654], ["O", 0.3261, 0.8432, 0.7715], ["O", 0.125, 0.8062, 0.7078], ["O", 0.5805, 0.5733, 0.8856], ["O", 0.7348, 0.4647, 0.2946], ["O", 0.3113, 0.3181, 0.0098], ["O", 0.9154, 0.8188, 0.1851], ["Si", 0.7162, 0.0188, 0.6857], ["Si", 0.3101, 0.6801, 0.2887], ["Si", 0.6791, 0.5205, 0.8143], ["O", 0.6475, 0.2218, 0.9651], ["Si", 0.0242, 0.857, 0.3797], ["O", 0.2354, 0.6683, 0.4011], ["O", 0.4808, 0.8507, 0.5949], ["Be", 0.5265, 0.6408, 0.2115], ["O", 0.6948, 0.8659, 0.4858], ["O", 0.9147, 0.5905, 0.6554], ["O", 0.3277, 0.0007, 0.3177], ["O", 0.7384, 0.8854, 0.276], ["O", 0.5824, 0.8814, 0.1369], ["O", 0.8324, 0.0292, 0.6253], ["O", 0.4929, 0.1515, 0.833], ["O", 0.9995, 0.6245, 0.8744], ["O", 0.2913, 0.1898, 0.7467], ["Si", 0.4166, 0.1485, 0.7256], ["Si", 0.6826, 0.3471, 0.9866], ["Si", 0.9552, 0.5219, 0.5466], ["Si", 0.2146, 0.4792, 0.2557], ["O", 0.0567, 0.9909, 0.6104], ["O", 0.1981, 0.3724, 0.1811], ["O", 0.2632, 0.5912, 0.199], ["Be", 0.3867, 0.1007, 0.2413], ["Si", 0.1993, 0.834, 0.8162], ["O", 0.7923, 0.5911, 0.8299], ["Be", 0.5462, 0.6612, 0.3886], ["O", 0.2629, 0.9004, 0.5736], ["O", 0.0758, 0.815, 0.4949], ["Be", 0.0515, 0.4493, 0.9407], ["O", 0.1732, 0.7464, 0.9128], ["O", 0.0876, 0.1686, 0.8644], ["O", 0.6672, 0.4106, 0.4932], ["Be", 0.3023, 0.0599, 0.086], ["Si", 0.293, 0.4274, 0.9317], ["O", 0.5232, 0.6157, 0.0957], ["Si", 0.2999, 0.2929, 0.1384], ["O", 0.5325, 0.4478, 0.3286], ["O", 0.5838, 0.6154, 0.4956], ["Si", 0.9942, 0.3475, 0.7108], ["O", 0.849, 0.0149, 0.1157], ["O", 0.4043, 0.0244, 0.6836], ["O", 0.2682, 0.0976, 0.971], ["O", 0.0324, 0.7219, 0.3228], ["Si", 0.966, 0.7009, 0.1911], ["O", 0.6533, 0.5173, 0.6837], ["O", 0.4348, 0.0453, 0.1278], ["O", 0.037, 0.0332, 0.0083], ["Si", 0.6498, 0.3897, 0.3623], ["O", 0.9639, 0.441, 0.805], ["O", 0.3169, 0.3932, 0.8042], ["Si", 0.3693, 0.9015, 0.6559], ["Be", 0.004, 0.9406, 0.8958], ["O", 0.2258, 0.9665, 0.1284], ["O", 0.4259, 0.2955, 0.4312], ["O", 0.6988, 0.0906, 0.7959], ["Si", 0.561, 0.0115, 0.103], ["O", 0.1229, 0.3304, 0.7204], ["O", 0.8911, 0.5176, 0.4293], ["O", 0.5924, 0.0194, 0.9748], ["O", 0.6528, 0.2604, 0.3284], ["O", 0.4981, 0.1015, 0.3349], ["Si", 0.911, 0.3376, 0.115]]}, "structure_after_r2scan": {"lattice_angstrom": [[12.0, 0.227, 0.015], [0.227, 12.425, 0.162], [0.015, 0.162, 11.934]], "sites_fractional": [["Si", 0.7686, 0.9372, 0.4062], ["O", 0.5801, 0.4174, 0.038], ["O", 0.4688, 0.2233, 0.6301], ["O", 0.9824, 0.3894, 0.023], ["O", 0.9215, 0.2482, 0.7481], ["Si", 0.2393, 0.9241, 0.2484], ["O", 0.9582, 0.2051, 0.1409], ["Si", 0.109, 0.6245, 0.3944], ["O", 0.9303, 0.3889, 0.2398], ["Si", 0.1356, 0.8828, 0.5977], ["Si", 0.609, 0.8385, 0.2637], ["O", 0.6386, 0.0891, 0.1833], ["O", 0.7204, 0.0599, 0.3883], ["Si", 0.8639, 0.4895, 0.2952], ["O", 0.8766, 0.1585, 0.9515], ["Be", 0.9515, 0.0144, 0.666], ["Si", 0.9287, 0.1021, 0.0678], ["O", 0.2886, 0.3459, 0.5902], ["Si", 0.4186, 0.3257, 0.5581], ["Be", 0.4487, 0.9814, 0.3595], ["Si", 0.5989, 0.4907, 0.5598], ["Si", 0.2516, 0.3182, 0.7178], ["O", 0.0365, 0.6755, 0.0806], ["O", 0.9044, 0.9105, 0.3998], ["Si", 0.0416, 0.7267, 0.9511], ["O", 0.6181, 0.7075, 0.2757], ["O", 0.293, 0.8021, 0.245], ["Si", 0.4184, 0.3786, 0.323], ["Si", 0.9106, 0.577, 0.7865], ["O", 0.9489, 0.0279, 0.8], ["Be", 0.8307, 0.9121, 0.1812], ["O", 0.3074, 0.4529, 0.3437], ["O", 0.4391, 0.6477, 0.3061], ["O", 0.8838, 0.5992, 0.2214], ["O", 0.6929, 0.8954, 0.7152], ["O", 0.9587, 0.4024, 0.5931], ["O", 0.41, 0.3254, 0.2025], ["Si", 0.5128, 0.5279, 0.9951], ["Si", 0.9529, 0.1533, 0.8399], ["O", 0.1137, 0.9204, 0.3077], ["O", 0.0654, 0.5845, 0.5137], ["O", 0.1, 0.526, 0.3084], ["O", 0.5228, 0.882, 0.3553], ["Si", 0.6261, 0.1283, 0.3118], ["Si", 0.6153, 0.9015, 0.6017], ["O", 0.2847, 0.1703, 0.1795], ["O", 0.1661, 0.4752, 0.934], ["O", 0.4797, 0.436, 0.5823], ["O", 0.9711, 0.8361, 0.9324], ["O", 0.1479, 0.9531, 0.8639], ["O", 0.3833, 0.5079, 0.9692], ["O", 0.6143, 0.0346, 0.5983], ["Si", 0.151, 0.0686, 0.9339], ["Si", 0.6116, 0.1266, 0.8908], ["O", 0.7825, 0.3357, 0.083], ["O", 0.7185, 0.399, 0.8703], ["O", 0.3309, 0.8448, 0.7815], ["O", 0.1295, 0.8089, 0.7122], ["O", 0.5719, 0.5637, 0.8763], ["O", 0.7358, 0.4573, 0.2875], ["O", 0.3086, 0.3153, 0.0043], ["O", 0.9004, 0.8125, 0.1746], ["Si", 0.7214, 0.0256, 0.688], ["Si", 0.3095, 0.6791, 0.283], ["Si", 0.6793, 0.5143, 0.8122], ["O", 0.6416, 0.2265, 0.9647], ["Si", 0.0268, 0.854, 0.3804], ["O", 0.2339, 0.6651, 0.397], ["O", 0.4912, 0.8523, 0.6114], ["Be", 0.5282, 0.647, 0.2031], ["O", 0.6999, 0.866, 0.4974], ["O", 0.9064, 0.5961, 0.6506], ["O", 0.3263, 0.9975, 0.3189], ["O", 0.7357, 0.8854, 0.283], ["O", 0.5825, 0.8859, 0.139], ["O", 0.8353, 0.0353, 0.62], ["O", 0.4915, 0.1475, 0.8337], ["O", 0.9928, 0.6397, 0.8648], ["O", 0.2888, 0.1945, 0.7473], ["Si", 0.4136, 0.1459, 0.7254], ["Si", 0.6838, 0.3444, 0.991], ["Si", 0.9498, 0.5253, 0.5446], ["Si", 0.2151, 0.4849, 0.2473], ["O", 0.0608, 0.9898, 0.607], ["O", 0.1983, 0.3801, 0.1756], ["O", 0.2625, 0.5961, 0.1913], ["Be", 0.3831, 0.1, 0.2438], ["Si", 0.2019, 0.8349, 0.8225], ["O", 0.785, 0.5908, 0.83], ["Be", 0.5473, 0.6549, 0.3839], ["O", 0.2702, 0.8965, 0.5753], ["O", 0.0827, 0.813, 0.4969], ["Be", 0.0487, 0.4427, 0.9364], ["O", 0.1733, 0.7462, 0.9183], ["O", 0.0851, 0.1671, 0.8659], ["O", 0.6706, 0.3993, 0.4884], ["Be", 0.3043, 0.0638, 0.0845], ["Si", 0.2903, 0.4271, 0.9287], ["O", 0.5218, 0.6167, 0.0876], ["Si", 0.2974, 0.2929, 0.1362], ["O", 0.533, 0.4421, 0.3202], ["O", 0.585, 0.6024, 0.4902], ["Si", 0.9896, 0.3547, 0.7163], ["O", 0.8536, 0.0192, 0.1317], ["O", 0.3973, 0.0252, 0.6865], ["O", 0.2708, 0.0983, 0.9662], ["O", 0.0271, 0.7232, 0.3221], ["Si", 0.958, 0.6993, 0.1881], ["O", 0.6602, 0.5039, 0.6792], ["O", 0.4352, 0.0505, 0.1275], ["O", 0.039, 0.0324, 0.0134], ["Si", 0.6516, 0.3822, 0.3556], ["O", 0.9653, 0.4515, 0.8081], ["O", 0.3164, 0.3954, 0.7995], ["Si", 0.3733, 0.9025, 0.664], ["Be", 0.0043, 0.9458, 0.8974], ["O", 0.2302, 0.9708, 0.1259], ["O", 0.4273, 0.2944, 0.4276], ["O", 0.7047, 0.1015, 0.7946], ["Si", 0.5632, 0.0145, 0.1042], ["O", 0.1197, 0.3332, 0.7243], ["O", 0.8858, 0.5203, 0.426], ["O", 0.6029, 0.0238, 0.9761], ["O", 0.6516, 0.2552, 0.3248], ["O", 0.4948, 0.0983, 0.3385], ["Si", 0.9147, 0.331, 0.1185]]}, "run_times": ["r²SCAN and HSE06 on the channel's crystal in our DFT code (8 atoms): 46 s on 16 vCPUs (Intel Xeon).", "melt, quench and vibrations of the glass with PET-MAD, 6 runs (126 atoms): 2,245 to 2,468 s each on 4 vCPUs (AMD EPYC).", "r²SCAN relaxation of the glass in our DFT code, 6 runs (126 atoms): 110 to 371 s each on 16 vCPUs (AMD EPYC).", "levels of the glass in our DFT code, once with HSE06 and twice with dielectric-dependent PBE0, 6 runs (126 atoms): 200 to 376 s each on 16 vCPUs (AMD EPYC, Intel Xeon).", "melt and quench of the insulator on the channel with PET-MAD, 10 runs (254 atoms): 1,290 to 2,238 s each on 16 vCPUs (AMD EPYC).", "r²SCAN relaxation of the stack in our DFT code, 10 runs (254 atoms): 212 to 750 s each on 16 vCPUs (AMD EPYC, Intel Xeon)."]}